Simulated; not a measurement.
{"formula": "AgAu4Sn", "space_group": "C2/m", "property": "electric field gradients and quadrupole couplings", "method": {"name": "r²SCAN", "program": "dft", "known_error": "These runs use's own PAW data, which differ from the ground state's."}, "notes": ["The gradients are for atoms at rest. Vzz is the tensor's principal value of largest size. A coupling is the size of eQVzz/h, for the isotope's tabulated quadrupole moment Q (Stone, IAEA, INDC(NDS)-0833, 2021). A site's number counts its element's sites in the structure's order.", "Spin–orbit coupling is left out, which can move the gradients at and beside Au and Sn. In our tests it moved some heavy elements' by next to nothing, and Bi's in Bi₂Se₃ by over half."], "caution": "Some of these results are doubtful; see the notes after them.", "structure": {"cell": {"a": 9.446, "b": 4.046, "c": 6.123, "beta": 108.97}, "sites": [["Ag", "2a", 0, 0, 0], ["Au", "4i", 0.3353, 0, 0.1601], ["Au", "4i", 0.332, 0, 0.6753], ["Sn", "2c", 0, 0, 0.5]], "relaxed_in": "r²SCAN", "starting_structure": "a calculated one from the Alexandria database"}, "values": {"sites": {"Ag": {"Vzz_1e21_V_per_m2": 3.8, "asymmetry": 0.22}, "Au1": {"Vzz_1e21_V_per_m2": -3.97, "asymmetry": 0.27, "Vzz_axis": "at 47° to its shortest bond (to Ag)", "isotope": "197Au", "quadrupole_coupling_size_MHz": 52.5, "highest_NQR_line_MHz": 26.6}, "Au2": {"Vzz_1e21_V_per_m2": -3.1, "asymmetry": 0.2, "Vzz_axis": "at 48° to its shortest bond (to Ag)", "isotope": "197Au", "quadrupole_coupling_size_MHz": 41.1, "highest_NQR_line_MHz": 20.7}, "Sn": {"Vzz_1e21_V_per_m2": -2.88, "asymmetry": 0.11}}}, "ground_state": {"method": "r²SCAN", "program": "dft", "energy_above_hull_meV_per_atom": 61, "magnetic_order": "none"}, "notes_on_the_results": {"notes": ["At Au1, a coarser mesh of k-points changes the gradient by 6%.", "At Au2, a coarser mesh of k-points changes the gradient by 5%.", "By Löwdin's projections in the DFT code, Au1's d orbitals hold 9.75 electrons, and dxy + dx²−y² − (dxz + dyz)/2 − dz² is −0.03, with z along the axis of Vzz; Au2's d orbitals hold 9.75 electrons, and dxy + dx²−y² − (dxz + dyz)/2 − dz² is −0.03, with z along the axis of Vzz. These counts move charge from anions to cations, so they compare only between sites with like neighbours, and to about 0.03 electron. A positive imbalance makes Vzz more positive, but uneven p orbitals, which aren't counted, often outweigh it.", "The gradient at Au1 and Au2 is less sure than the known error says. Those of linear gold(I) were 11 to 38% too small, and those of square-planar gold(III) up to 1.9 mm/s off, most of all where the measured one is near zero.", "At Ag and Sn, a coarser mesh of k-points may change the gradient by up to a quarter, or by 0.04 × 10²¹ V/m² where it is small.", "The remaining notes are on the crystal's structure and ground state.", "Another structure of this formula, one from Alexandria in space group C2/m too but with its atoms arranged differently, lies 7 meV per atom below the crystal."]}, "run_times": {"this_property": ["r²SCAN single point with electric field gradients (6 atoms, 3,840 k-points): 31 s on 16 vCPUs (Intel Xeon).", "r²SCAN single point with electric field gradients on a coarser k-mesh as a check (6 atoms, 1,760 k-points): 1.8 min on 4 vCPUs (Intel Xeon).", "r²SCAN single point (6 atoms, 864 k-points): 29 s on 4 vCPUs (AMD EPYC).", "Together these used 17 vCPU-minutes."]}}